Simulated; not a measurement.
{"formula": "RbHgPdCl5", "space_group": "C2/c", "property": "electric field gradients and quadrupole couplings", "method": {"name": "r²SCAN+rVV10", "program": "dft", "known_error": "These runs use's own PAW data, which differ from the ground state's."}, "notes": ["The gradients are for atoms at rest. Vzz is the tensor's principal value of largest size. A coupling is the size of eQVzz/h, for the isotope's tabulated quadrupole moment Q (Stone, IAEA, INDC(NDS)-0833, 2021). A site's number counts its element's sites in the structure's order.", "Spin–orbit coupling is left out, which can move the gradients at and beside Hg. In our tests it moved some heavy elements' by next to nothing, and Bi's in Bi₂Se₃ by over half.", "We haven't compared a gradient at Hg with measurement, so the known error doesn't cover it."], "caution": "The crystal's structure or ground state is in some doubt; see the notes after the results.", "structure": {"cell": {"a": 9.367, "b": 11.573, "c": 8.537, "beta": 104.09}, "sites": [["Rb", "4e", 0, 0.3613, 0.25], ["Hg", "4e", 0, 0.6883, 0.25], ["Pd", "4a", 0, 0, 0], ["Cl", "4e", 0, 0.0787, 0.25], ["Cl", "8f", 0.1352, 0.1624, 0.6048], ["Cl", "8f", 0.1744, 0.4066, 0.9678]], "relaxed_in": "r²SCAN+rVV10", "starting_structure": "a calculated one from the Alexandria database"}, "values": {"sites": {"Rb": {"Vzz_1e21_V_per_m2": -2.26, "asymmetry": 0.17, "isotope": "87Rb", "quadrupole_coupling_size_MHz": 7.29, "highest_NQR_line_MHz": 3.67}, "Hg": {"Vzz_1e21_V_per_m2": -26.7, "asymmetry": 0.75, "Vzz_axis": "at 27° to its shortest bond (to Cl)", "isotope": "201Hg", "quadrupole_coupling_size_MHz": 250, "highest_NQR_line_MHz": 136}, "Pd": {"Vzz_1e21_V_per_m2": null}, "Cl1": {"Vzz_1e21_V_per_m2": 20.6, "asymmetry": 0.77, "isotope": "35Cl", "quadrupole_coupling_size_MHz": 40.8, "highest_NQR_line_MHz": 22.3}, "Cl2": {"Vzz_1e21_V_per_m2": 16.7, "asymmetry": 0.75, "isotope": "35Cl", "quadrupole_coupling_size_MHz": 33.1, "highest_NQR_line_MHz": 18.0}, "Cl3": {"Vzz_1e21_V_per_m2": 19.0, "asymmetry": 0.07, "isotope": "35Cl", "quadrupole_coupling_size_MHz": 37.5, "highest_NQR_line_MHz": 18.8}}}, "ground_state": {"method": "r²SCAN+rVV10", "program": "dft", "energy_above_hull_meV_per_atom": 85, "magnetic_order": "none"}, "notes_on_the_results": {"notes": ["In 10²¹ V/m², Vzz comes out as −26.2 (asymmetry 0.06) at Pd. That isn't given as a value, since it's what is left of large parts that cancel, on which our codes have disagreed.", "The remaining notes are on the crystal's structure and ground state.", "In our tests on compounds of Rh, Ir, Pd, Pt or Au with oxygen or a halogen, so narrow a gap in r²SCAN+rVV10 was typically 45 to 65% narrower than HSE06's, which may itself be too wide."]}, "run_times": {"this_property": ["r²SCAN+rVV10 single point with electric field gradients (16 atoms, 100 k-points): 44 s on 4 vCPUs (Intel Xeon)."]}}